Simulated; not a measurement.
{"formula": "Al2SiO4(OH)2", "space_group": "Pnma", "property": "the elastic constants, and the bulk, shear and Young's moduli", "method": {"name": "small strains, starting from the crystal as relaxed in vdW-DF-cx", "program": "VASP 6.6.1", "run_in": "vdW-DF-cx", "as_run": ["VASP strained the relaxed crystal, in vdW-DF-cx."], "in_general": "The cell is strained slightly along each independent direction, its atoms are relaxed, and the elastic constants are read from the stresses, in the ground state's own method and magnetic order. The moduli are Hill's means for a dense polycrystal at 0 K. They say how a perfect crystal gives at first, and nothing of when it yields or breaks. Our DFT code, VASP or ABINIT gives the forces and stresses, and our own scripts fit the constants to them. Outside our DFT code they also relax the atoms, and they correct VASP's stress for its cutoff.", "caveats": ["The real crystal has each H in one of two places at random. This is an ordered model of it."]}, "notes": ["VASP strained the relaxed crystal, in vdW-DF-cx."], "caution": "Some of these results are doubtful; see the notes after them.", "structure": {"cell": {"a": 9, "b": 8.555, "c": 4.677}, "sites": [["Al", "8d", 0.1299, 0.0804, 0.096], ["H", "8d", 0.2217, 0.1371, 0.5575], ["Si", "4c", 0.439, 0.25, 0.8991], ["O", "4c", 0.0289, 0.25, 0.2922], ["O", "4c", 0.2534, 0.25, 0.9279], ["O", "8d", 0.0069, 0.594, 0.2146], ["O", "8d", 0.2479, 0.5641, 0.9084]], "relaxed_in": "vdW-DF-cx", "starting_structure": "a calculated one from the Open Quantum Materials Database"}, "values": {"bulk_modulus_in_GPa": null, "shear_modulus_in_GPa": null, "Young's_modulus_in_GPa": null}, "notes_on_the_results": {"notes": ["Stiffness: a strain of about 1% moves atoms by up to 0.75 Å, too far for the stresses to be taken as linear in it, so there are no reliable elastic constants. The crystal is very soft along that motion, or unstable. Atoms of the site H move furthest, one of them roughly along [110], under the strain ε₁ = −1%, ε₄ = −1.5% (x along a and y in the plane of a and b).", "A linear fit to the stresses all the same gives, in GPa, C₁₁ = 256, C₁₂ = 15.6, C₁₃ = 217, C₂₂ = 276, C₂₃ = 134, C₃₃ = 141, C₄₄ = 94.6, C₅₅ = 117, C₆₆ = 80.5 (atoms relaxed under strains of about 1%, x along a and y in the plane of a and b). By those the crystal would be mechanically unstable. These numbers may be far off, and don't count as results."]}, "run_times": {"this_calculation": ["The learned potential PET-OMat, finite-difference Hessian to precondition DFT's relaxation, 6 runs (44 atoms): 24 to 27 s each on 4 vCPUs (AMD EPYC), summing to 2.5 min.", "VASP, vdW-DF-cx relaxation in a fixed cell for the elastic constants, 4 runs (44 atoms, 54 k-points): from 7.3 min (4 steps) to 10 min (5 steps) on 32 vCPUs, summing to 35 min.", "VASP, vdW-DF-cx relaxation in a fixed cell for the elastic constants, unconverged, 2 runs (44 atoms, 54 k-points, 26 steps): 43 to 46 min each on 32 vCPUs.", "VASP, vdW-DF-cx single point for the elastic constants, 2 runs (44 atoms, 54 k-points): 2.4 to 4.2 min each on 32 vCPUs (AMD EPYC).", "Together these used 70 vCPU-hours."]}}